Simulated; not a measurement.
{"step": "CH2NH* → CH2N* + H*", "face": "Cu(111)", "about": "Part of a network of reactions for the thermal atomic layer deposition of Cu on itself. The slab was cut from the crystal at rev-vdW-DF2's lattice (a = 3.608 Å), and is 6.2 Å thick, with its lowest 50% of atoms held. In rev-vdW-DF2's tests of this slab with Cl, CO and an adatom, a finer k-mesh than the energies' moved an energy of adsorption by up to 0.02 eV (1.4%), a wider cell (where the site was the same) by 0.03 eV (2.2%), and more held layers by 0.04 eV (3.0%), where the percentages are of those energies' mean size.", "method": "Plane-wave PAW DFT in our DFT code. rev-vdW-DF2 made the structures and vibrations, from starts that learned potentials proposed, and r²SCAN+rVV10, optB88-vdW and RPBE are single points on those structures. optB88-vdW is close kin to rev-vdW-DF2, so their agreement shows little, and RPBE has no dispersion, so it binds large fragments too weakly. A star marks what is adsorbed. Each fragment is alone in its cell on a clean face, where a film that grows is crowded and rough. Energies are electronic, with no zero-point energy unless they say so. The slab is Cu64, with its lowest 32 atoms held, in a cell of 0.90 nm² by 22.5 Å, with a dipole correction. Its k-mesh is 2×2 shifted for structures and 4×4 shifted for energies, which are extrapolated from a Gaussian smearing of 0.2 eV. Each energy had a search for lower electronic states. rev-vdW-DF2's also tested for a magnet, and the other methods have spin only where it found one. Wavenumbers are with the slab held still, so by the reduced mass the stretch of a bond to one of its atoms is too low, by up to about half where that atom is much the lighter. Reactants and products are each at their lowest found, and apart, from runs that aren't among those timed here. Free molecules and solids were relaxed in rev-vdW-DF2 too, in cells and meshes of their own, and each method has one cutoff for them and the slab. Atoms count as bonded within 1.22 times the sum of their covalent radii plus 0.1 Å, and hollows of different stacking aren't told apart.", "search": "The learned potential PET-MAD began 18 scans and 40 guesses with the bonds half made, and refined the lowest, which it also tried at 24 other places. Another learned potential climbed from 32 copies of the lowest tops. DFT tried 2 of the lowest paths, and a lower one may exist. Moves between sites and conformers are taken to be faster than the step. One calculator jumped between all these structures, which is the likely cause of any warning on its trajectory's energy.", "known_errors": ["Against 15 barriers of small molecules on Ru, Rh, Ir and NiAl, derived from measurements (three are those of functionals that match molecular beams, one of them RPBE), the mean absolute error was 0.41 eV (46% of the mean size) in rev-vdW-DF2, 0.50 (55%) in r²SCAN+rVV10, 0.35 (39%) in optB88-vdW and 0.16 (18%) in RPBE. On average rev-vdW-DF2 put the 7 from the gas 0.56 eV (77%) too low, the 5 splittings on the surface 0.29 eV (31%) too low and the 3 recombinations 0.28 eV (22%) too high. In rev-vdW-DF2, 29 differences between them of over 0.2 eV (0.87 on average) were 58% off, and 86% had the right sign. So rev-vdW-DF2 missed our pass mark (0.2 eV and 25%, with differences under 50% off and 85% right in sign). RPBE met it. Trends between faces are barely tested. No measured case had a halogen, a precursor or a large ligand, or was on Mo or a silicide.", "A random 162 steps were searched again on PET-MAD alone, about three times as hard and from another seed. In rev-vdW-DF2 its top was over 0.1 eV lower (about 14% of a typical barrier) in 24, and that much higher in 11. Only 10 of the lower ones were converged saddles that lead to the products, and those were at most 0.5 eV lower.", "As a test of the program alone, VASP made r²SCAN+rVV10 single points on the same structures for 1099 steps of smaller fragments without spin. Its barriers differed from our DFT code's by a mean 0.004 eV (0.6% of their mean size), and by at most 0.03."], "outcome": "The top is a saddle that was converged on DFT's forces, with a negative curvature along its mode. DFT relaxations from its two sides gave the structures before and after it. Those could stop at 0.05 eV/Å, so either may be a shelf and no true minimum.", "top_above_the_reactants_eV": {"rev-vdW-DF2": 1.31, "r²SCAN+rVV10": 1.28, "optB88-vdW": 1.38, "RPBE": 1.46, "range": "0.18 eV, 13% of their mean size (0.10 eV without RPBE)"}, "top_above_the_free_molecule_eV": {"rev-vdW-DF2": 0.57, "r²SCAN+rVV10": 0.35, "optB88-vdW": 0.62, "RPBE": 1.28, "range": "0.93 eV, 132% of their mean size (0.27 eV without RPBE)", "signs": "agree"}, "reaction_energy_eV": {"rev-vdW-DF2": 0.21, "r²SCAN+rVV10": -0.01, "optB88-vdW": 0.26, "RPBE": 0.43, "range": "0.44 eV, 193% of their mean size (0.27 eV without RPBE)", "signs": "too near zero to tell"}, "rates": {"about": "By transition-state theory, at kT/h over the highest in free energy of the top and the two sides, with no tunnelling, diffusion or count of equivalent paths. Where two fragments meet, a constant is per site, and is to be multiplied by both coverages. The adsorbate's atoms vibrate harmonically on a rigid slab, with imaginary modes and those under 50 cm⁻¹ raised to that, which understates the entropy of what is loosely bound.", "°C": [200, 300, 400], "forward": {"rev-vdW-DF2_zero_point_change_to_the_top_eV": -0.22, "rev-vdW-DF2_prefactor_over_the_top_at_300_°C_per_s": "2.0e+12", "log10_rate_constant_per_s": {"rev-vdW-DF2": [0.6, 2.7, 4.2], "r²SCAN+rVV10": [1.0, 3.1, 4.5], "optB88-vdW": [-0.1, 2.1, 3.7], "RPBE": [-0.9, 1.5, 3.1], "range": [1.9, 1.6, 1.4], "range_without_RPBE": [1.1, 1.0, 0.8]}}, "backward": {"rev-vdW-DF2_zero_point_change_to_the_top_eV": -0.05, "rev-vdW-DF2_prefactor_over_the_top_at_300_°C_per_s": "1.4e+13", "log10_rate_constant_per_s": {"rev-vdW-DF2": [1.9, 3.9, 5.3], "r²SCAN+rVV10": [-0.1, 2.3, 4.0], "optB88-vdW": [1.7, 3.8, 5.2], "RPBE": [2.7, 4.6, 5.9], "range": [2.8, 2.3, 1.9], "range_without_RPBE": [2.0, 1.6, 1.3]}}, "from_the_gas": {"about": "Of an ideal gas that is trapped at every collision, and then either leaves or takes this step, on 15 sites a nm².", "collisions_per_site_and_s_at_10_Pa": [15000.0, 14000.0, 13000.0], "log10_chance_per_collision": {"rev-vdW-DF2": [-8.2, -7.2, -6.5], "r²SCAN+rVV10": [-5.9, -5.4, -5.0], "optB88-vdW": [-8.7, -7.7, -6.9], "RPBE": [-15.8, -13.5, -11.9], "range": [9.9, 8.1, 6.9], "range_without_RPBE": [2.8, 2.3, 1.9]}}}, "in_rev-vdW-DF2": {"apart": {"CH2NH*": "N to 1 Cu", "CH2N*": "N to 3 Cu", "H*": "H to 3 Cu"}, "along_the_path": {"before": {"eV_against_the_top_on_the_structures_mesh": -1.37, "parting_N4–H5_Å": 1.03, "bonded": "N to 1 Cu"}, "top": {"eV_against_the_top_on_the_structures_mesh": 0.0, "parting_N4–H5_Å": 1.52, "bonded": "N to 2 Cu; H to 2 Cu"}, "after": {"eV_against_the_top_on_the_structures_mesh": -1.12, "parting_N4–H5_Å": 3.17, "bonded": "N to 2 Cu; H to 3 Cu"}}, "at_the_top": {"bonds_to_the_slab_Å": {"N4–Cu(s)": [1.97, 2.13], "H5–Cu(s)": [1.71, 1.84]}, "own_bonds_Å": {"C1–H2": 1.1, "C1–H3": 1.1, "C1–N4": 1.28}, "bader_charge_e": -0.37, "bader_charges_e": {"C1": 0.67, "H2": 0.05, "H3": 0.06, "N4": -1.15, "H5": 0.0}, "work_function_eV": {"clean": 5.02, "with_it": 4.27}, "d_band_centre_of_the_bonded_atoms_when_clean_eV": -2.44, "largest_move_of_a_slab_atom_Å": 0.12, "wavenumbers_cm-1": "1227i 73 121 214 231 322 396 747 970 1100 1208 1415 1567 2929 3009", "structure_Å": "C1 0.00 0.00 2.89; H2 -0.71 0.64 3.44; H3 0.73 -0.58 3.47; N4 -0.01 -0.08 1.61; H5 -1.37 0.34 1.09; Cu(s) 0.87 -1.02 0.12; Cu(s) -0.41 1.29 0.03; Cu(s) -1.79 -1.05 -0.05"}}, "notes": ["No barrier was sought between the gas and its adsorbed state."], "run_times": ["a search for a fragment's poses with the learned potential PET-MAD (69 atoms): 277 s on 16 vCPUs (Intel Xeon).", "a search for a step's saddles with the learned potential PET-MAD (69 atoms): 444 s on 16 vCPUs (AMD EPYC).", "rev-vdW-DF2 search for a saddle and its ends in our DFT code, with the learned potential PET-MAD choosing the steps (69 atoms): 595 s on 16 vCPUs (AMD EPYC).", "rev-vdW-DF2 relaxation of a slab in our DFT code (64 atoms): 33 s on 16 vCPUs (AMD EPYC).", "rev-vdW-DF2 single point on a slab in our DFT code, with a search for lower electronic states, 3 runs (64 to 69 atoms): 61 to 632 s each on 16 vCPUs (AMD EPYC, Intel Xeon).", "r²SCAN+rVV10 single point on a slab in our DFT code, with a search for lower electronic states, 2 runs (64 to 69 atoms): 156 to 543 s each on 16 vCPUs (AMD EPYC, Intel Xeon).", "optB88-vdW single point on a slab in our DFT code, with a search for lower electronic states, 2 runs (64 to 69 atoms): 51 to 114 s each on 16 vCPUs (AMD EPYC, Intel Xeon).", "RPBE single point on a slab in our DFT code, with a search for lower electronic states, 2 runs (64 to 69 atoms): 42 to 54 s each on 16 vCPUs (AMD EPYC).", "searches for saddles and their ends with a learned potential, and not DFT (69 atoms): 24 s on one shared H100.", "rev-vdW-DF2 force constants of an adsorbate by finite differences in our DFT code (69 atoms): 443 s on 16 vCPUs (AMD EPYC)."]}